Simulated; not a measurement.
{"formula": "Zr2Fe5SiB2", "space_group": "Pm", "property": "magnetic ground state among collinear orders", "method": {"name": "r²SCAN", "program": "dft", "known_error": "On metals of V to Ni other than oxides and halides in our tests, it told rightly whether a magnet has a net moment or is an antiferromagnet in 82 of 96, made strong magnets' net moments 14% too large on average, and gave moments to 13 of 22 that have no magnetic order. Its competing phases and elements may have used any of our builds. Put on one zero, their energies agreed within 0.13 meV per atom in nine of ten, but about one magnetic run in fifty ended in another state."}, "notes": ["The moments are spins alone, and a site's is that within a sphere whose radius is about 0.4 of its atom's shortest bond.", "A label such as Zr4 counts that element's sites, in the structure's order.", "Moments that are too large can reverse the polarisation's sign, as they do in iron.", "r²SCAN puts the magnetic metals Cr, Fe and Co too low in energy beside many of their compounds, so one that has been made can seem unstable, most of all where that element is among its competing phases.", "In our tests r²SCAN made most magnetic metals' net moments too large, a few by over half. A weak moment can be several times too large, and even a large one may not be real."], "caution": "Some of these results are doubtful; see the notes after them.", "values": {"magnetic_order": "ferrimagnetic", "kind_of_order_is_decided_in_this_method": false, "net_moment_μB_per_formula_unit": 2.8, "magnetisation_T": 0.28, "site_moments_μB": {"Zr4": -0.07, "Zr1": -0.15, "Zr3": -0.16, "Zr2": -0.07, "Fe9": 1.24, "Fe4": 1.04, "Fe8": 1.5, "Fe10": -1.04, "Fe1": 1.93, "Fe7": 1.25, "Fe3": -0.95, "Fe5": -0.97, "Fe6": 1.65, "Fe2": 1.27, "Si2": -0.03, "B1": -0.04, "B3": -0.12, "B4": -0.04}, "spin_polarisation_at_fermi_level_percent": -45, "list_of_orders": [{"order": "spins opposed in half of the Fe–Fe pairs at 2.52 Å, all at 2.78 Å and none at 6.14 Å", "energy_meV_per_magnetic_atom": -19.7}, {"order": "the ground state's order (spins opposed in 3/8 of the Fe–Fe pairs at 2.52 Å, 3/4 at 2.78 Å and none at 6.14 Å)", "energy_meV_per_magnetic_atom": -18.1}, {"order": "spins opposed in half of the Fe–Fe pairs at 2.52 Å, all at 2.78 Å and all at 6.14 Å", "energy_meV_per_magnetic_atom": -11.2}, {"order": "spins opposed in half of the Fe–Fe pairs at 2.52 Å, none at 2.78 Å and all at 6.14 Å", "energy_meV_per_magnetic_atom": -9.4}, {"order": "spins opposed in all of the Fe–Fe pairs at 2.52 Å, none at 2.78 Å and none at 6.14 Å", "energy_meV_per_magnetic_atom": -0.8}, {"order": "parallel spins (0.9 μB on Fe)", "energy_meV_per_magnetic_atom": 0}]}, "structure": {"cell": {"a": 8.59, "b": 3.05, "c": 8.78, "beta": 90.23}, "sites": [["Zr", "1a", 0, 0, 0], ["Zr", "1a", 0.1293, 0, 0.5106], ["Zr", "1a", 0.4912, 0, 0.163], ["Zr", "1a", 0.6291, 0, 0.6592], ["Fe", "1b", 0.0203, 0.5, 0.2617], ["Fe", "1b", 0.0907, 0.5, 0.7665], ["Fe", "1b", 0.2516, 0.5, 0.0497], ["Fe", "1b", 0.3056, 0.5, 0.3343], ["Fe", "1b", 0.3735, 0.5, 0.6194], ["Fe", "1b", 0.5347, 0.5, 0.9057], ["Fe", "1b", 0.5877, 0.5, 0.4021], ["Fe", "1b", 0.7573, 0.5, 0.1262], ["Fe", "1b", 0.8092, 0.5, 0.8373], ["Fe", "1b", 0.8718, 0.5, 0.5538], ["Si", "1a", 0.31, 0, 0.8328], ["Si", "1a", 0.8036, 0, 0.3483], ["B", "1a", 0.1944, 0, 0.211], ["B", "1a", 0.4249, 0, 0.4567], ["B", "1a", 0.6987, 0, 0.9612], ["B", "1a", 0.9274, 0, 0.7131]], "relaxed_in": "r²SCAN", "starting_structure": "a calculated one from the Alexandria database"}, "ground_state": {"method": "r²SCAN", "program": "dft", "energy_above_hull_meV_per_atom": 229}, "notes_on_the_results": {"notes": ["By their coarse meshes of k-points, the list's energies can be several meV off.", "The polarisation is averaged over about 0.1 eV, and is negative since it favours the minority spin.", "The crystal's relaxation began in space group P4/mbm with 20 atoms in the primitive cell, and didn't keep that symmetry.", "The magnetic order is undecided, since the lowest states are too close to rank with confidence. One of them has a net moment of 2.5 μB per formula unit, and the values are for another. Spins are parallel out to 2.50 Å, and opposed in all of the Fe3–Fe4 pairs at 2.54 Å and in all of the Fe10–Fe9 pairs at 2.55 Å.", "This is the lowest state found from 94 collinear starts. The list's distances and energies, per Fe, are from rougher runs with fewer k-points, on one structure from earlier in the search, far from the final one. With the two compared states relaxed and with the full k-points, this state lies 28 meV per Fe below parallel spins. The order that is lowest in the list ends 3.5 meV per Fe above this one. The list leaves out further states, from −0.1 up."]}}